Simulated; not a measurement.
{"formula": "Cd2ZnO3", "space_group": "Imm2", "property": "point defect", "of": {"defect": "F on O's site", "site": ["O", "4d", 0, 0.1548, 0.7773]}, "method": {"name": "r²SCAN supercell at one k-point, searched from several starting structures in PBEsol, relaxed in VASP, given its energies by single points in our DFT code, corrected for its size, and set against HSE06's band edges", "program": "VASP 6.6.1 for the supercells' structures, with our DFT code for their energies, our DFT code for the band edges and the permittivity, and pydefect 0.10.1 for the correction", "known_error": "Twenty donors' levels were 0.15 eV from measured ones on average, but the seven deeper than 0.1 eV were 0.4 off and the worst 1.4; formation energies were 0.5 eV off for Schottky and Frenkel pairs, nearly all in halides, and a like calculation of neutral oxygen vacancies was 0.8 eV off. All those tests but the oxygen vacancies' had VASP's energies for the supercells, and not our DFT code's. The cells weren't relaxed again in our DFT code, which would usually change the energies only slightly."}, "notes": ["The remaining notes are on the crystal's structure and ground state.", "The gap of an oxide of Zn, Cd, In or tetravalent Sn in r²SCAN is often half the real one."], "caution": "Some of these results are doubtful; see the notes after them.", "structure": {"cell": {"a": 3.42, "b": 10.414, "c": 4.924}, "sites": [["Cd", "4d", 0, 0.3369, 0], ["Zn", "2a", 0, 0, 0.0044], ["O", "2b", 0, 0.5, 0.7157], ["O", "4d", 0, 0.1548, 0.7773]], "relaxed_in": "r²SCAN", "starting_structure": "a calculated one from the Alexandria database"}, "values": {"host_band_gap_eV": 1.26, "stable_charges": [1, 0], "further_charges_may_be_stable": true, "transition_levels": [{"charges": "+1/0", "above_valence_band_eV": 1.25, "below_conduction_band_eV": 0.01, "kind": "shallow donor"}], "formation_energy_with_fermi_level_at_valence_band_top_eV": {"+1": -1.77, "0": -0.52}, "formation_energy_with_fermi_level_in_mid_gap_eV": -1.14, "growth_for_these_energies": {"favours_the_defect": "most", "chemical_potentials_from_elements_at_0_K_eV": {"F": -3.75, "O": -2.51}, "in_equilibrium_with": ["the phases into which the crystal would decompose, in its place", "elemental Cd", "solid CdO from the Materials Project", "solid Cd₄OF₆ from the Materials Project"]}}, "ground_state": {"method": "r²SCAN", "program": "our DFT code", "energy_above_hull_meV_per_atom": 77, "magnetic_order": "none"}, "notes_on_the_results": {"notes": ["Its formation energy is below zero at every Fermi level, so either the crystal takes up this defect in bulk, or a competing phase that would limit it isn't listed.", "Charges from +1 to −1 were calculated, in a supercell of 54 atoms whose images lie 10.3 Å apart. There, at one mean-value k-point, away from Γ, VASP relaxed eleven defect structures with PBEsol, and then, with r²SCAN, the best at each charge that the defect held. A relaxation stops, often at its first step in the second functional, once it is predicted to gain under 4 meV more in the first or 8 meV in the second, and that gain is counted. One that runs out of steps may have up to 50 meV left. The size correction (after Kumagai and Oba) uses a static permittivity of 11.1 to 11.8 by axis, from our DFT code's perturbation theory with r²SCAN. That functional gives this crystal a direct gap of only 0.23 eV, so the permittivity is a rough one, from a coarse k-mesh that avoids the points of high symmetry. Of two sites it is on the one that is lowest at a charge of +1, by 0.06 eV in PBEsol. Its other charges were started only there, and on another site its levels may differ.", "Aligned by the mean electrostatic potential, HSE06's valence-band top lies 0.74 eV below r²SCAN's, and its conduction-band bottom 0.31 eV above r²SCAN's, whose gap is 0.22 eV with the supercell's settings. Unless it is said below, a deep level stays put while those edges move, so its depth changes by that edge's shift.", "The formation energies and levels are from single points in our DFT code with r²SCAN, at the same k-point, on the structures that VASP relaxed: the perfect cell's and the defect's at a charge of +1. The elements' energies are our DFT code's too, as the chemical potentials are. The structures, the spins, the orbitals that decide which states count and the band masses are VASP's. So are r²SCAN's own gap and band edges above.", "The level (+1/0) is shallow: no deeper state of its electron was found by a search that began in PBEsol, and a hydrogen-like model with a calculated band mass of 0.1 free-electron masses binds it by roughly 0.011 eV.", "At a charge of +1, it has 1 Zn at 2.12 Å and 3 Cd at 2.36 Å, where O had 1 Zn at 1.96 Å and 3 Cd at 2.19 Å.", "These energies put the crystal 77 meV per atom above its competing phases of other formulas, so it is taken as level with them, which narrows the chemical potentials' range or fixes them.", "At a charge of −1 the extra electrons spread widely from each of the search's usual starting structures that settled in PBEsol, whose conduction band lies too low. So four distorted starting structures were relaxed again at a k-point where that band lies 0.87 eV higher. None gave a settled structure with those electrons localised in the gap. A DX centre isn't ruled out.", "F₂ and O₂ are taken as no richer than at 1000 K and 1 bar, and all else is at 0 K. No growth is in equilibrium with so unstable a crystal. Its own atoms' chemical potentials are on average 0.08 eV higher than those that are used, and one element's may be many times that, which would shift the formation energies, but not the levels.", "With so narrow a gap in r²SCAN the bands are far from parabolic, so the band mass is rough, and so is a shallow level's depth. Only the nearest neighbours are listed, so longer bonds may be left out."]}, "run_times": {"this_property": ["Our DFT code, r²SCAN single point (6 atoms, 120 k-points): 5 s on 4 vCPUs (Intel Xeon 6975P-C).", "Our DFT code, HSE06 single point (6 atoms, 243 k-points): 35 s on 16 vCPUs (AMD EPYC).", "Our DFT code, r²SCAN single point with band energies (6 atoms, 243 k-points, bands at 4 k-points): 11 s on 4 vCPUs (Intel Xeon 6975P-C).", "Our DFT code, r²SCAN DFPT permittivity and Born charges with their ground state (6 atoms, 135 k-points): 6.2 min on 4 vCPUs (AMD EPYC 7R32).", "Our DFT code, r²SCAN DFPT Γ-point phonons with their ground state (6 atoms, 135 k-points): 12 min on 4 vCPUs (Intel Xeon 6975P-C).", "pydefect, finite-size charge corrections, 10 runs: 2 to 3 s each on 4 vCPUs (AMD EPYC), summing to 28 s.", "Our DFT code, r²SCAN single point, 2 runs (54 atoms, 1 k-point): 38 s (charged cell) and 39 s on 4 vCPUs (Intel Xeon).", "Its runs, timed or not, include those on the perfect crystal, and any on an element, but not those behind its hull of competing phases."]}}